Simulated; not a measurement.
{"formula": "SrAs2O6", "space_group": "P-31m", "property": "point defect", "of": {"defect": "Cl on O's site"}, "method": {"name": "DD-RSH-CAM supercell at one k-point, with the atoms held where r²SCAN left them after a search in PBEsol, and corrected for its size", "program": "VASP 6.6.1, with our DFT code for the band gap and the permittivities, and pydefect 0.10.1 for the correction", "known_error": "Seventeen donors' levels were 0.19 eV from measured ones on average, but the six deeper than 0.1 eV were 0.4 off and the worst 1.7."}, "notes": ["Charges from +1 to −3 were calculated, in a supercell of 72 atoms whose images lie 9.7 Å apart. There, at one mean-value k-point, away from Γ, VASP relaxed 17 defect structures with PBEsol, and then, with r²SCAN, the best at each charge that the defect held. A relaxation stops, often at its first step in the second functional, once it is predicted to gain under 4 meV more in the first or 8 meV in the second, and that gain is counted. One that runs out of steps may have up to 50 meV left. The size correction (after Kumagai and Oba) uses a static permittivity of 6.9 to 11.0 by axis.", "The study in r²SCAN has these doubts. A charge more negative than −1 would be unusual for this defect, and isn't counted. Its last electrons may be trapped on the host's atoms beside it. Whether a charge more negative than −1 is stable isn't known, since that turns on an energy that this method can't give. The hybrid ran only on its structures, so a level beside a charge of −2 isn't settled here either.", "Only the nearest neighbours are listed, so longer bonds may be left out.", "In our tests on nine oxides of Zn, Cd or main-group metals, DD-RSH-CAM's gap was always wider than the measured one, by 0.7 eV on average. So this gap may be too wide, and levels may lie nearer one edge or both than is given.", "The remaining notes are on the crystal's structure and ground state.", "The gap in r²SCAN is typically 20 to 30% too narrow, by our tests."], "caution": "Some of these results are doubtful; see the notes after them.", "values": {"host_band_gap_eV": 7.61, "stable_charges": [1, -1], "further_charges_may_be_stable": true, "transition_levels": [{"charges": "+1/-1", "above_valence_band_eV": 5.93, "below_conduction_band_eV": 1.67}]}, "structure": {"cell": {"a": 4.871, "c": 5.461}, "sites": [["Sr", "1a", 0, 0, 0], ["As", "2d", "1/3", "2/3", 0.5], ["O", "6k", 0.3829, 0, 0.31]], "relaxed_in": "r²SCAN", "starting_structure": "a calculated one from the Materials Project"}, "ground_state": {"method": "r²SCAN", "program": "our DFT code", "energy_above_hull_meV_per_atom": 0, "magnetic_order": "none"}, "notes_on_the_results": {"notes": ["VASP then ran DD-RSH-CAM on five of the defect's structures and on the perfect cell, with the atoms held. Those are the states that were stable in r²SCAN or might become so, and the hybrid hasn't tested any other charge. The valence-band top is the perfect cell's highest level, moved by r²SCAN's step from its k-point to the true top, and the gap of 7.6 eV is DD-RSH-CAM's by our DFT code. DD-RSH-CAM's share of exact exchange falls from 100% at short range to 31% at long range, which is the inverse of the crystal's electronic permittivity, and is half way between at 0.3 Å.", "As the Fermi level rises through the gap, the defect's charge seems to go from +1 to −1, then −3. (+1/−1) lies 5.93 eV above the valence-band top and 1.67 eV below the conduction-band bottom. It takes more than one electron at once, but there the charge 0 lies 0.07 eV higher, so near that a negative U isn't shown. (−1/−3) isn't settled, and came out 6.83 eV above the valence-band top and 0.78 eV below the conduction-band bottom. It takes more than one electron at once, but there the charge −2 lies 0.01 eV higher, so near that a negative U isn't shown.", "Counting from the valence-band top, the study from r²SCAN's energies, in HSE06's gap of 5.6 eV, has (+1/0) at 4.37 eV; (0/−1) at 4.39 eV; (−1/−2) at 5.08 eV; (−2/−3) at 5.15 eV. That puts (+1/0) 1.23 eV, (0/−1) 1.20 eV, (−1/−2) 0.52 eV and (−2/−3) 0.44 eV below HSE06's conduction-band bottom. Not all of that study's levels are settled.", "At a charge of +1, it has 2 As at 2.43 Å, 2 Sr at 2.70 to 3.13 Å and 5 O at 2.75 to 2.85 Å, where O had 2 As at 1.84 Å, 5 O at 2.37 to 2.63 Å and 1 Sr at 2.52 Å, and lies 0.7 Å off the site. At a charge of −1, it has 2 As at 2.57 to 2.78 Å, 4 O at 2.58 to 2.92 Å and 2 Sr at 2.67 to 2.94 Å, where O had 2 As at 1.84 Å, 1 Sr at 2.52 Å and 2 O at 2.63 Å, and lies 1.1 Å off the site. At a charge of −3, it has 2 Sr at 2.61 to 2.82 Å, 6 O at 2.65 to 3.14 Å and 2 As at 2.90 to 2.97 Å, where O had 2 As at 1.84 Å, 1 Sr at 2.52 Å and 3 O at 2.63 Å, and lies 1.3 Å off the site, and one O atom has moved 0.8 Å away from the defect's site.", "At a charge of −2, DD-RSH-CAM leaves a force of 1.4 eV/Å, net of any in the perfect cell, on an atom of a localised state that misses being stable by 0.01 eV, so that state might gain up to some tenths of an eV by relaxing.", "Another form of this crystal is 1 meV per atom lower, so this one may be unstable to a distortion that this supercell can't hold."]}, "run_times": {"this_property": ["Our DFT code, r²SCAN DFPT permittivity and Born charges with their ground state (9 atoms, 96 k-points, further k-points of its own for the field's response): 14 s on 4 vCPUs (AMD EPYC).", "Our DFT code, RPA@r²SCAN dielectric matrix at one q-point with its ground state (9 atoms, 2×2×2 k-mesh, 1,007 empty bands, 150 eV screening cutoff): 13 s on 16 vCPUs (Intel Xeon).", "Our DFT code, DD-RSH-CAM single point (9 atoms, 4×4×4 k-mesh): 14 s on 16 vCPUs (Intel Xeon).", "Our DFT code, DD-RSH-CAM's screened stand-in single point with band energies (9 atoms, 4×4×4 k-mesh, bands at 5 k-points): 32 s on 16 vCPUs (Intel Xeon).", "Our DFT code, r²SCAN single point (9 atoms, 96 k-points): 3 s on 4 vCPUs (AMD EPYC 9R45).", "Our DFT code, HSE06 single point with band energies (9 atoms, 4×4×4 k-mesh, bands at 5 k-points): 32 s on 16 vCPUs (Intel Xeon).", "Our DFT code, r²SCAN single point with band energies (9 atoms, 6×6×6 k-mesh, bands at 4 k-points): 6 s on 4 vCPUs (Intel Xeon).", "Our DFT code, r²SCAN DFPT Γ-point phonons, permittivity and Born charges with their ground state (9 atoms, 96 k-points, further k-points of its own for the field's response): 12 s on 16 vCPUs (AMD EPYC).", "pydefect, finite-size charge corrections, 22 runs: 2 to 4 s each on 4 vCPUs, summing to 52 s.", "Its runs, timed or not, include those on the perfect crystal, and the semilocal search for the defect's structures."]}}